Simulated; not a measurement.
{"formula": "Mn2CrTi3(PO4)6", "space_group": "R3", "property": "relaxed structure and formation energy", "method": {"name": "r²SCAN+U (U = 1.7 eV on Mn, 1 eV on Cr and 1.4 eV on Ti)", "program": "dft", "known_error": "On oxides and halides with a U in our tests, it missed measured formation enthalpies by 0.03 eV per atom and volumes by 1% on average. Its competing phases and elements may have used one too. Put on one zero, their energies agreed within 0.13 meV per atom in nine of ten, but about one magnetic run in fifty ended in another state."}, "notes": ["A learned potential took the relaxation's first steps, and DFT finished it. No distortion of lower symmetry was looked for, except any that an order of spins or orbitals brings, so the crystal may be unstable against one.", "The hull is built from a list of measured and predicted phases of these elements, in the same method. Most of those were relaxed by a learned potential and then loosely by DFT, which in a few left the potential's cell as it was.", "The energies of the metals with a U, and of O₂, F₂ and Cl₂, each have a shift that is fitted to measured formation enthalpies.", "A label such as Mn1 counts that element's sites, in the structure's order.", "The formation energy is relative to Mn's fitted energy, Cr's fitted energy, Ti's fitted energy, black P (measured enthalpies usually start from red P or else from white P, which lies higher) and O₂'s fitted energy.", "Our list of phases has no other structure of this formula, so none was compared.", "The relaxed crystal is itself among the listed phases, one from the Materials Project.", "In our tests on oxides, the gap in r²SCAN with a U missed measured ones by 0.5 eV on average, and was about as often too wide as too narrow.", "r²SCAN+U can choose the wrong magnetic order, or give one to a crystal that really has none."], "caution": "Some of these results are doubtful; see the notes after them.", "values": {"formation_energy_eV_per_atom": -2.697, "energy_above_hull_meV_per_atom": 0, "band_gap_eV": 0.77, "gap_is_direct": true, "least_direct_gap_eV": 0.77, "density_g_per_cm3": 3.27, "volume_Å3_per_atom": 12.35, "magnetic_order": "ferrimagnetic", "kind_of_order_is_decided_in_this_method": false, "net_moment_μB_per_formula_unit": 6.0, "dimensions_of_bonding": 3, "is_polar": true, "nearest_neighbours_Å": {"P–O": 1.5, "Ti–O": 1.86, "Cr–O": 1.94, "Mn–O": 2.22}, "neighbours": {"Mn1 and Mn2": "6 O at 2.22 to 2.25 Å", "Cr": "6 O (3 at 1.94 and 3 at 2.01 Å) [CrO₆ octahedron, angles 81 to 96°]", "Ti1 and Ti3": "6 O at 1.86 to 2.04 Å [TiO₆ octahedron, angles 78 to 97°]", "Ti2": "6 O (3 at 1.97 and 3 at 2.08 Å) [TiO₆ octahedron, angles 82 to 99°]", "P1 and P2": "4 O at 1.50 to 1.55 Å", "O1, O5 and O6": "1 P at 1.51 to 1.54 Å and 1 Ti at 1.86 to 1.97 Å (P–O–Ti 151 to 157°)", "O2": "1 P at 1.50 Å and 1 Cr at 1.94 Å (P–O–Cr 153°)", "O3, O4 and O7": "1 P at 1.54 to 1.55 Å, 1 Ti at 2.03 to 2.08 Å and 1 Mn at 2.22 to 2.25 Å", "O8": "1 P at 1.54 Å, 1 Cr at 2.01 Å and 1 Mn at 2.22 Å"}, "shortest_distances_of_other_pairs_Å": {"Mn–Ti": 2.93, "Mn–Cr": 2.98}, "lowest_mixture_of_other_formulas": [{"formula": "MnCrTi(PO4)3", "space_group": "R3c", "share_of_atoms": 0.333, "formation_energy_eV_per_atom": -2.629, "structure_is_from": "the Materials Project"}, {"formula": "MnTi4(PO4)6", "space_group": "R-3", "share_of_atoms": 0.324, "formation_energy_eV_per_atom": -2.8, "structure_is_from": "the Materials Project"}, {"formula": "TiPO4", "space_group": "Cmcm", "share_of_atoms": 0.167, "formation_energy_eV_per_atom": -2.883, "structure_is_from": "the Materials Project"}, {"formula": "Mn2P2O7", "space_group": "C2/m", "share_of_atoms": 0.153, "formation_energy_eV_per_atom": -2.459}, {"formula": "Cr2O3", "space_group": "R-3c", "share_of_atoms": 0.023, "formation_energy_eV_per_atom": -2.375, "structure_is_from": "the Materials Project"}], "energy_above_that_mixture_meV_per_atom": -2}, "structure": {"cell": {"a": 8.583, "c": 20.903}, "sites": [["Mn", "3a", 0, 0, -0.0009], ["Mn", "3a", 0, 0, 0.4969], ["Cr", "3a", 0, 0, 0.6393], ["Ti", "3a", 0, 0, 0.1456], ["Ti", "3a", 0, 0, 0.3566], ["Ti", "3a", 0, 0, 0.8525], ["P", "9b", 0.0051, 0.2923, 0.7469], ["P", "9b", 0.0009, 0.7047, 0.2502], ["O", "9b", -0.0055, 0.8086, 0.1908], ["O", "9b", 0.0116, 0.2002, 0.6865], ["O", "9b", 0.0116, 0.832, 0.9185], ["O", "9b", 0.0271, 0.1949, 0.4218], ["O", "9b", 0.1335, 0.6698, 0.9776], ["O", "9b", 0.1402, 0.4878, 0.4737], ["O", "9b", 0.1697, 0.4855, 0.7454], ["O", "9b", 0.1712, 0.6905, 0.242]], "relaxed_in": "r²SCAN+U (U = 1.7 eV on Mn, 1 eV on Cr and 1.4 eV on Ti)", "before_relaxation": {"source": "a calculated one from the Materials Project", "space_group": "R3", "cell": {"a": 8.655, "c": 21.163}, "sites": [["Mn", "3a", 0, 0, 0], ["Mn", "3a", 0, 0, 0.4985], ["Cr", "3a", 0, 0, 0.6415], ["Ti", "3a", 0, 0, 0.144], ["Ti", "3a", 0, 0, 0.3545], ["Ti", "3a", 0, 0, 0.8537], ["P", "9b", 0.0003, 0.2904, 0.7478], ["P", "9b", 0.0011, 0.7071, 0.2493], ["O", "9b", 0.0006, 0.8081, 0.1893], ["O", "9b", 0.0044, 0.1964, 0.6883], ["O", "9b", 0.0209, 0.8355, 0.9199], ["O", "9b", 0.0221, 0.1874, 0.4203], ["O", "9b", 0.1417, 0.6678, 0.9758], ["O", "9b", 0.1446, 0.4771, 0.4753], ["O", "9b", 0.1676, 0.4812, 0.7454], ["O", "9b", 0.1686, 0.6874, 0.244]]}}, "notes_on_the_results": {"notes": ["Through its 6 O, Mn1 shares faces with 2 Ti, and corners with 6 P. Through its 6 O, Mn2 shares faces with 1 Cr and 1 Ti, and corners with 6 P. Through its 6 O, Cr shares a face with 1 Mn, and corners with 6 P. Through its 6 O, each Ti shares a face with 1 Mn, and corners with 6 P. Through its 4 O, each P shares corners with 2 Mn, 1 Cr and 3 Ti.", "The magnetic order is undecided, since the lowest states are too close to rank with confidence.", "Occupations of the d shells' natural orbitals, out of 1 for each spin, with U = 1 eV on Cr and 1.7 eV on Mn and 1.4 eV on Ti: Mn1, majority 1.00 × 2, 0.99 × 3 and minority 0.07 × 2, 0.02 × 3; Mn2, majority 1.00 × 2, 0.99 × 3 and minority 0.07 × 2, 0.03, 0.02 × 2; Cr, majority 0.98, 0.97 × 2, 0.27 × 2 and minority 0.22 × 2, 0.09 × 2, 0.07; Ti1, majority 0.27 × 2, 0.19, 0.17 × 2 and minority 0.27 × 2, 0.17 × 2, 0.14. Other sites are left out.", "The electrons with a U may settle in several states, and this is the lowest that a search found in this cell.", "The band gap is direct, at the zone-boundary point k = (0, 0, 1.5). Both edges of the gap belong to the minority spin. Here k is in the reciprocal axes of the conventional cell."]}, "run_times": {"relaxation_and_ground_state": ["The learned potential PET-OMat, first guess at the structure, which DFT may not use (36 atoms): 20 s on 4 vCPUs (AMD EPYC).", "r²SCAN+U single point, 39 runs (spin-polarised): from 19 s (36 atoms, 3×3×3 k-mesh) to 5.6 min (72 atoms, 32 k-points, light settings) on 16 vCPUs, summing to 55 min.", "r²SCAN+U single point, 2 runs (36 atoms, 16 k-points, spin-polarised, light settings): 30 to 31 s each on 4 vCPUs (AMD EPYC).", "r²SCAN+U search for the lowest filling of the orbitals, 2 runs (36 atoms, 9 k-points, spin-polarised, light settings): 36 s to 9.5 min each on 4 vCPUs (AMD EPYC).", "r²SCAN+U relaxation, 3 runs (spin-polarised): from 66 s (36 atoms, 50 k-points, 8 steps) to 2.2 min (36 atoms, 50 k-points, 15 steps) on 16 vCPUs (AMD EPYC), summing to 5.3 min.", "r²SCAN+U single point with band energies, 2 runs (36 atoms, 98 k-points, spin-polarised): 60 s (bands at 24 k-points) and 2.2 min (bands at 70 k-points) on 16 vCPUs (AMD EPYC).", "Together these used 18 vCPU-hours."]}}